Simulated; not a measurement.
{"formula": "LiCl", "space_group": "Fm-3m", "property": "lattice thermal conductivity", "of": {"temperature_K": 600}, "method": {"name": "the phonons' Boltzmann equation with three-phonon, four-phonon and isotope scattering, and wave-like tunnelling between branches, on forces from r²SCAN", "program": "The DFT code, phono3py 4.13 and FourPhonon 1.3, with our own scripts for the force constants", "known_error": "In our tests near 300 K, some in PBEsol, crystals that were too anharmonic for this method or had imaginary modes came out at 0.3 to 4 times the measured value."}, "notes": ["Wavevectors q are in the reciprocal axes of the conventional cell.", "The remaining notes are on the crystal's structure and ground state.", "The gap of a halide in r²SCAN is typically 25 to 35% too narrow, by our tests."], "caution": "Some of these results are doubtful; see the notes after them.", "structure": {"cell": {"a": 5.113}, "sites": [["Li", "4a", 0, 0, 0], ["Cl", "4b", 0.5, 0.5, 0.5]], "relaxed_in": "r²SCAN", "starting_structure": "a measured one from the Crystallography Open Database"}, "values": {"conductivity_W_per_m_K": null}, "ground_state": {"method": "r²SCAN", "program": "dft", "energy_above_hull_meV_per_atom": 0, "magnetic_order": "none"}, "notes_on_the_results": {"notes": ["The conductivity isn't settled, since in displacements as large as thermal motion's at 600 K the cubic forces are 34.4% of the harmonic ones, and we trust force constants of the lattice at rest only up to 30%. The fitted force constants give no imaginary phonon.", "Its phonons' widths are on average 48.5% of their frequencies, counting none as over 100%, where we trust this perturbation theory only up to 8%. Without four-phonon scattering, whose calculated rates are unsure once they are so high, the mean width would be 12.8%. The solution itself came to 1.58 W/(m K), as a mean over directions. That and the figures below may be far off, and count as no values. In our tests, crystals that were too anharmonic mostly came out at 0.4 to 0.9 times their measured conductivities, but CuI at 4 times. The force constants were fitted to the forces in 72 randomly displaced supercells, with Born charges found by perturbation theory with r²SCAN.", "The heat capacity is 2.43 MJ/(m³ K). In displacements as large as classical thermal motion's, the cubic forces are 34% of the harmonic ones. The strongest bonds set that figure, which says little of a loosely held atom. Over all the modes, most of which carry little heat, the phonons' widths are on average 48.5% of their frequencies, and would be 12.8% without four-phonon scattering. Four-phonon collisions make 37% of the scattering of those that carry the heat.", "Half of the heat is carried by phonons below 98 cm⁻¹, and nine tenths below 169, in a spectrum that reaches 401. Half is carried by free paths of over 2.9 nm, in modes that hold 2.7% of the heat capacity. Half is carried by phonons that are faster than 3.1 km/s, and half by those that live longer than 1.1 ps. These medians follow whichever modes still carry the heat, so more scattering can raise them.", "By frequency, in steps of 50 cm⁻¹ from zero, the shares of the heat are 27, 24, 29, 14, 0 and 2%, with 3% above 300. By branch, counted from the lowest at each wavevector, they are 17, 51, 26, 0, 0 and 5%.", "These are the 8 modes with the largest shares of the heat on this mesh of 9,261 wavevectors, each with its number of equivalent wavevectors, its frequency, speed and lifetime, and their joint share: branch 3 at q = (1/21, 1/21, 1/21), ×8, 31 cm⁻¹, 5.8 km/s, 10 ps, 5.2%; branch 2 at q = (2/21, 0, 0), ×6, 22 cm⁻¹, 3.5 km/s, 21 ps, 2.8%; branch 1 at q = (2/21, 0, 0), ×6, 22 cm⁻¹, 3.5 km/s, 21 ps, 2.8%; branch 2 at q = (2/21, 2/21, 0), ×12, 32 cm⁻¹, 3.6 km/s, 11 ps, 2.4%; branch 2 at q = (4/21, 2/21, 0), ×24, 49 cm⁻¹, 3.4 km/s, 6.4 ps, 2.1%; branch 2 at q = (1/7, 1/21, 1/21), ×24, 36 cm⁻¹, 3.3 km/s, 5.8 ps, 2.1%; branch 3 at q = (2/21, 2/21, 0), ×12, 49 cm⁻¹, 5.5 km/s, 3.2 ps, 1.6%; branch 3 at q = (1/7, 1/21, 1/21), ×24, 57 cm⁻¹, 5.4 km/s, 1.5 ps, 1.4%. The modes nearest Γ also stand for the longer waves that the mesh misses, so their shares, and those of the lowest frequencies, depend on the mesh. The four-phonon rates are sampled at random, so the lifetime and share of a mode that is scattered mostly that way can be far off.", "It would be 61% higher without four-phonon scattering, 1% higher with one isotope of each element, and the same by relaxation times. Tunnelling between modes gives 18% of it, or 0.29 W/(m K), which is left out of the shares of the heat above. Our own correction for the longest sound waves, which phono3py's mesh samples poorly, gives 6% of the conductivity. In grains of 100 nm, whose walls scatter every phonon, it is 1.45 W/(m K), or 92% as much. That includes 0.29 W/(m K) of tunnelling, which was calculated again with the walls' scattering added to the modes' widths. Of the heat in those grains, tunnelling aside, half is carried below 105 cm⁻¹ and nine tenths below 171, and the lowest three branches carry 94%. Tunnelling isn't calculated again for the mean values without four-phonon scattering and with one isotope of each element, but is held at 0.29 W/(m K).", "By the fitted force constants, the lowest optical mode at Γ is 193 cm⁻¹, with 84% of its kinetic energy on Li and 16% on Cl; and the lowest mode of the waves that double the cell, at L, is 114 cm⁻¹, moving the atoms mostly across the wavevector, with 100% of its kinetic energy on Cl. A mode can be low because its atoms are heavy, so these shares needn't show which atom is held most loosely.", "At 600 K its phonons are strongly damped. Heat then also shifts their frequencies, which is left out, and can change the value by a third or more.", "A separate calculation of its harmonic spectrum, by frozen waves, found no imaginary mode at its own wavevectors."]}, "run_times": {"this_property": ["Drawing of randomly displaced supercells: 1 s on 4 vCPUs (AMD EPYC).", "r²SCAN single point, 75 runs: from 3 s (24 atoms, 2×2×2 k-mesh) to 20 s (30 atoms, 18 k-points) on 4 vCPUs, summing to 8.4 min.", "r²SCAN single point (32 atoms, 2×2×2 k-mesh): 2 s on one H100 GPU.", "r²SCAN DFPT permittivity and Born charges with their ground state (2 atoms, 7×7×7 k-mesh, further k-points of its own for the field's response): 5 s on 4 vCPUs (Intel Xeon 6975P-C).", "phono3py and FourPhonon, phonon Boltzmann transport with three-phonon scattering and randomly sampled four-phonon processes, after a fit of force constants to given forces (2 atoms, 9,261 three-phonon q-points): 81 s on 16 vCPUs (Intel Xeon).", "Together these used 56 vCPU-minutes and 2 s of an H100."]}}